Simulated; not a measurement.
{"formula": "SrAu6Si", "space_group": "R-3m", "property": "plasma frequency and Fermi velocity", "method": {"name": "r²SCAN", "program": "The DFT code and BoltzTraP2 26.3.1", "known_error": "In our tests on 28 metals, its plasma frequencies missed the measured ones by 13% in the median and were mostly too high, most of all in the magnets Fe and FeSn, at 1.7 and 2.6 times the measured."}, "notes": ["BoltzTraP2 interpolated the bands from 380 irreducible k-points. The sums over the Fermi surface are at 300 K, without spin–orbit coupling. The plasma frequency is Drude's, unscreened. All electrons are taken to have one mean free path λ, which isn't calculated. Correlations that make electrons heavier are left out."], "values": {"plasma_frequency_eV": 4.9, "rms_fermi_velocity_1e5_m_per_s": 7.26, "resistivity_times_mean_free_path_1e-16_ohm_m2": 16.1, "lowest_plasma_frequency_eV": 3.76, "highest_plasma_frequency_eV": 5.38, "resistivity_times_mean_free_path_along_best_axis_1e-16_ohm_m2": 14.2, "resistivity_times_mean_free_path_along_worst_axis_1e-16_ohm_m2": 22.3}, "structure": {"cell": {"a": 6.728, "c": 13.198}, "sites": [["Sr", "3a", 0, 0, 0], ["Au", "18h", 0.1356, 0.8644, 0.2317], ["Si", "3b", 0, 0, 0.5]], "relaxed_in": "r²SCAN", "starting_structure": "a calculated one from the Alexandria database"}, "ground_state": {"method": "r²SCAN", "program": "dft", "energy_above_hull_meV_per_atom": 57, "magnetic_order": "none"}, "notes_on_the_results": {"notes": ["The plasma frequency is 5.38 eV in the ab plane and 3.76 along c, with a root mean square of 4.90. On their own k-mesh, these sums have 0.37 states per eV and atom at the Fermi level.", "The resistivity times λ is 14.2 × 10⁻¹⁶ Ω m² in the ab plane and 22.3 along c, with a harmonic mean of 16.1."]}, "run_times": {"this_property": ["r²SCAN single point with band energies (8 atoms, 7×7×7 k-mesh, bands at 58 k-points): 14 s on 4 vCPUs (AMD EPYC).", "r²SCAN single point with band energies, 4 runs (8 atoms, 7×7×7 k-mesh): from 10 s (bands at 146 k-points) to 19 s (bands at 320 k-points) on 16 vCPUs (AMD EPYC), summing to 57 s.", "BoltzTraP2, band interpolation and Boltzmann transport, 3 runs (8 atoms, 4 bands): from 10 s (58 irreducible k-points) to 10 s (380 irreducible k-points) on 4 vCPUs (AMD EPYC), summing to 30 s.", "Together these used 18 vCPU-minutes."]}}